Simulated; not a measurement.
{"formula": "NiBrF2", "space_group": "R-3m", "property": "band gap", "method": {"name": "HSE06, without phonons or spin–orbit coupling", "program": "dft", "known_error": "In our tests HSE06 left no gap in two magnets that are measured to have one of about 1 eV or more."}, "notes": ["The calculation keeps the crystal's symmetry, so it could miss a gap that needs orbitals or charges to order, or atoms to pair.", "The remaining notes are on the crystal's structure and ground state.", "r²SCAN+U+rVV10 can choose the wrong magnetic order, or give one to a crystal that really has none."], "caution": "Some of these results are doubtful; see the notes after them.", "structure": {"cell": {"a": 3.031, "c": 26.075}, "sites": [["Ni", "3a", 0, 0, 0], ["Br", "3b", 0, 0, 0.5], ["F", "6c", 0, 0, 0.3712]], "relaxed_in": "r²SCAN+U+rVV10 (U = 2.4 eV on Ni)", "starting_structure": "a calculated one from the Alexandria database"}, "values": {"band_gap_eV": 0.0, "sizes_of_the_largest_moments_within_atomic_spheres_μB": {"Ni": 1.76, "Br": 0.16, "F": 0.1}}, "ground_state": {"method": "r²SCAN+U+rVV10", "program": "dft", "energy_above_hull_meV_per_atom": 218, "band_gap_eV": 0.0, "magnetic_order": "ferromagnetic", "kind_of_order_is_decided_in_this_method": false}, "notes_on_the_results": {"notes": ["Neither spin has a gap at the Fermi level in HSE06.", "HSE06's state is the lower of two that were found with the d or f orbitals filled differently, by 2 meV per atom.", "The remaining notes are on the crystal's structure and ground state.", "The magnetic order is undecided, since the lowest states are too close to rank with confidence.", "The crystal comes out as a metal with its U, which suits insulators: a U favours moments, and an order of charges or orbitals that would open a gap can be missed."]}, "run_times": {"this_property": ["HSE06 single point with band energies, 2 runs (4 atoms, 225 k-points, bands at 4 k-points, spin-polarised): 18 to 22 s each on 16 vCPUs (Intel Xeon).", "PBEsol+U single point, 2 runs (4 atoms, 49 k-points, spin-polarised): 3 s each on 4 vCPUs (Intel Xeon).", "PBEsol+U search for the lowest filling of the orbitals (4 atoms, 49 k-points, spin-polarised, light settings): 2 s on 4 vCPUs (Intel Xeon).", "Together these used 11 vCPU-minutes."]}}